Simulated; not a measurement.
{"fragment": "SiH3Cl", "formula": "SiH3Cl", "covered_by": "I*, 8 in the cell, or 5.9 a nm²", "face": "C54-TiSi₂(111)", "about": "Part of a network of reactions for the thermal atomic layer deposition of TiSi2 on itself. The slab was cut from the crystal at rev-vdW-DF2's lattice (a = 4.805, b = 8.267, c = 8.541 Å), and is 6.9 Å thick, with its lowest 42% of atoms held and Si outermost. In rev-vdW-DF2 it had the lowest surface energy of 26 endings of 9 low-index faces that aren't polar, each in its smallest cell, at chemical potentials midway between those of the film's equilibria with its two neighbouring solids. In rev-vdW-DF2's tests of this slab with Cl, CO and an adatom, a finer k-mesh than the energies' moved an energy of adsorption by up to 0.01 eV (1.1%), a wider cell (where the site was the same) by 0.006 eV (0.5%), and more held layers by 0.04 eV (3.5%), where the percentages are of those energies' mean size. The film is taken to be this form of the crystal, though it may grow in another, or be amorphous.", "method": "Plane-wave PAW DFT in our DFT code. rev-vdW-DF2 made the structures and vibrations, from starts that learned potentials proposed, and r²SCAN+rVV10, optB88-vdW and RPBE are single points on those structures. optB88-vdW is close kin to rev-vdW-DF2, so their agreement shows little. RPBE has no dispersion, so it binds large fragments too weakly, to the slab and to each other. A star marks what is adsorbed. Energies are electronic, with no zero-point energy unless they say so. PET-MAD ran with D3 dispersion. The slab is Ti24Si48, with its lowest 30 atoms held, in a cell of 1.36 nm² by 25 Å, with a dipole correction. Its k-mesh is 2×2 shifted for structures and 3×3 for energies, which are extrapolated from a Gaussian smearing of 0.2 eV. Each energy had a search for lower electronic states. rev-vdW-DF2's also tested for a magnet, and the other methods have spin only where it found one. In a bond or a structure the slab's atoms are marked (s) and the layer's (l), and z is from the slab's highest atom under the layer alone. Atoms count as bonded within 1.22 times the sum of their covalent radii plus 0.1 Å, and hollows of different stacking aren't told apart. Wavenumbers are with the slab held still, so by the reduced mass the stretch of a bond to one of its atoms is too low, by up to about half where that atom is much the lighter. The layer is held still too, so the stretch of a heavy atom's bond to one of its light atoms can be several times too low. The layer's copies are spectators, and whatever the equation names is added to them. Every structure has that same count, which stay whole on the slab but are arranged anew, and its energy is taken against the layer alone, as its own search arranged it, which needn't be the lowest way. What is added can squeeze the spectators into the rest of a small cell, which can cost more than on a wide face at this coverage. Only a metal atom that is added, bare or in a complex, may bond to spectators, and not if one of its ligands is their like. Any other bond to one counts as another species, and so as another step. Whether such a layer would form, or last at a process's temperature, isn't tested here.", "the_layer_alone_in_rev-vdW-DF2": {"copies_by_their_bonds": {"I to 1 Si and 1 Ti": 6, "I to 1 Si": 2}}, "known_errors": ["Against 9 binding energies of H, O and small molecules on Ru, Rh and Ir, derived from measurements, the mean absolute error was 0.33 eV (29% of the mean size) in rev-vdW-DF2, 0.49 (43%) in r²SCAN+rVV10, 0.33 (29%) in optB88-vdW and 0.29 (25%) in RPBE. In rev-vdW-DF2, all of them were too strong. RPBE's error is mostly that of NH₃ and two alkanes, which it binds too weakly or not at all. In rev-vdW-DF2, 7 differences between them of over 0.2 eV (0.61 on average) were 25% off, and 100% had the right sign. So rev-vdW-DF2 missed our pass mark (0.2 eV and 25%, with differences under 50% off and 85% right in sign). Trends between faces are barely tested. No measured case had a halogen, a precursor or a large ligand, or was on Mo or a compound.", "That check is of clean faces. Among spectators only two values were checked, water's binding among O on Ru and CO's barrier to burning among O on Rh (with 0.44 of a layer, against the measured 0.5), and the mean absolute error was 0.18 eV (20% of the mean size) in rev-vdW-DF2, 0.33 (37%) in r²SCAN+rVV10, 0.18 (21%) in optB88-vdW and 0.27 (30%) in RPBE. These are too few for a pass.", "A lower arrangement may exist. A fragment that is no step's reactant has seldom had such a start.", "Of 161 random states and tops on covered faces, a search twice as long from another seed found one lower by over 0.1 eV for 29 (18%), by 1.12 eV at most, and only a higher one for 25. It found one for 1 of the 2 that had none.", "In 14 random cases with no spin in the narrower cells, VASP's r²SCAN+rVV10 gave the saddles' heights over their two ends within 0.008 eV of this program's on average (1.0% of their mean size), and 0.04 eV at worst."], "search": "The learned potential PET-MAD relaxed 112 starts, and then 64 changes to the lowest. The starts brought the free molecule down onto the layer or into a hole in it, or took its poses from the clean face, so a lower form may lie behind a barrier. One more had DFT's state on the clean face, held while the spectators settled. Another learned potential relaxed the lowest again. DFT relaxed 7 of the proposed structures.", "reaction": "SiH3Cl(g) → SiH3Cl*", "its_energy_eV": {"covered": {"rev-vdW-DF2": -0.33, "r²SCAN+rVV10": -0.28, "optB88-vdW": -0.44, "RPBE": 0.35, "range": "0.79 eV, 226% of their mean size (0.16 eV without RPBE)", "signs": "differ, but only by RPBE's"}}, "in_rev-vdW-DF2": {"bonded": "it lies clear of the slab", "bonds_to_the_slab_Å": "none, and the nearest contact is 2.81 Å", "own_bonds_Å": {"Si1–H2": 1.49, "Si1–H3": 1.49, "Si1–H4": 1.49, "Si1–Cl5": 2.07}, "bader_charge_e": -0.03, "bader_charges_e": {"Si1": 2.68, "H2": -0.66, "H3": -0.65, "H4": -0.65, "Cl5": -0.76}, "work_function_eV": {"the_layer_alone": 4.99, "with_it": 5.12}, "wavenumbers_cm-1": "16 34 42 67 75 129 512 637 642 891 902 914 2132 2175 2197", "to_the_nearest_spectators_Å": ["H3–I(l) 3.44", "Cl5–I(l) 3.89", "Si1–I(l) 3.92"], "structure_Å": "Si1 0.00 0.00 3.46; H2 0.01 -0.30 1.99; H3 1.06 0.99 3.80; H4 -1.34 0.49 3.87; Cl5 0.39 -1.76 4.48; I(l) 3.01 3.46 2.41; I(l) 0.94 -4.08 1.40; I(l) -0.84 3.35 1.59"}, "notes": ["So that value says nothing of the layer's effect, and isn't given."], "run_times": ["a search for a fragment's layers with the learned potential PET-MAD (90 atoms): 1,979 s on 16 vCPUs (AMD EPYC).", "anneals by molecular dynamics, and relaxations with a learned potential, and not DFT (80 atoms): 102 s on one shared H100.", "relaxations with a learned potential, and not DFT, 2 runs (80 to 85 atoms): 1 to 2 s each on one shared H100.", "rev-vdW-DF2 relaxation of a slab in our DFT code, 12 runs (80 to 85 atoms): 59 to 491 s each on 16 vCPUs (AMD EPYC, Intel Xeon).", "rev-vdW-DF2 single point on a slab in our DFT code, with a search for lower electronic states, 4 runs (80 to 85 atoms): 37 to 368 s each on 16 vCPUs (AMD EPYC).", "a search for a fragment's poses with the learned potential PET-MAD (77 atoms): 206 s on 16 vCPUs (AMD EPYC).", "a search for a fragment's poses among spectators with the learned potential PET-MAD (85 atoms): 883 s on 16 vCPUs (Intel Xeon).", "a search for spectators' places around a held fragment with the learned potential PET-MAD (85 atoms): 134 s on 16 vCPUs (AMD EPYC).", "r²SCAN+rVV10 single point on a slab in our DFT code, with a search for lower electronic states, 2 runs (80 to 85 atoms): 123 to 223 s each on 16 vCPUs (AMD EPYC, Intel Xeon).", "optB88-vdW single point on a slab in our DFT code, with a search for lower electronic states, 2 runs (80 to 85 atoms): 45 to 53 s each on 16 vCPUs (AMD EPYC).", "RPBE single point on a slab in our DFT code, with a search for lower electronic states, 2 runs (80 to 85 atoms): 40 to 62 s each on 16 vCPUs (AMD EPYC, Intel Xeon).", "rev-vdW-DF2 force constants of an adsorbate by finite differences in our DFT code (85 atoms): 387 s on 16 vCPUs (AMD EPYC)."]}